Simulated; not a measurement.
{"formula": "KZnPuBr6", "space_group": "P-31c", "property": "relaxed structure and formation energy", "method": {"name": "r²SCAN+U (U = 1 eV on Pu)", "program": "dft", "known_error": "On 18 oxides and halides of Np and Pu in our tests, each left out of the fit of its elements' energies, it missed measured formation enthalpies by 0.04 eV per atom on average, but, partly against estimated enthalpies, it put some halides 0.05 to 0.27 too low."}, "notes": ["A learned potential took the relaxation's first steps, and DFT finished it. No distortion of lower symmetry was looked for, except any that an order of spins or orbitals brings, so the crystal may be unstable against one.", "The values with spin–orbit coupling rest on a further run, with no atom moved and the spins started along c. All the others leave it out.", "The hull is built from a list of measured and predicted phases of these elements, in the same method. Most of those were relaxed by a learned potential and then loosely by DFT, which in a few left the potential's cell as it was.", "The energies of the metals with a U, and of O₂, F₂ and Cl₂, each have a shift that is fitted to measured formation enthalpies.", "The density takes Pu's mass number as 244.", "The formation energy is relative to bcc K, hcp Zn, Pu's fitted energy and solid Br₂.", "Our list of phases has no other structure of this formula, so none was compared.", "The moments on plutonium are the spins alone, without the orbital moment, which opposes the spin and is usually as large or larger. The real moments on plutonium, and their order, may be quite different, or they may vanish. With five 5f electrons plutonium's real moment is about 1 μB at most, and with six it is zero, so a larger spin here doesn't mean a larger real moment.", "Plutonium has no stable isotope, so this crystal is radioactive.", "The formation energy isn't corrected for spin–orbit coupling.", "In our tests on NpO₂ and PuO₂, the gap in r²SCAN+U was 0.9 to 1.4 eV too narrow (against the measured gaps in McCleskey et al., J. Appl. Phys. 113, 013515, 2013).", "With spin–orbit coupling a gap in r²SCAN+U is usually too narrow, so it needn't be nearer the real one than the gap without.", "r²SCAN+U can choose the wrong magnetic order, or give one to a crystal that really has none."], "caution": "Some of these results are doubtful; see the notes after them.", "values": {"formation_energy_eV_per_atom": -1.638, "energy_above_hull_meV_per_atom": 57, "band_gap_eV": 1.93, "gap_is_direct": false, "least_direct_gap_eV": 1.96, "density_g_per_cm3": 4.36, "volume_Å3_per_atom": 35.06, "magnetic_order": "ferromagnetic", "kind_of_order_is_decided_in_this_method": false, "net_moment_μB_per_formula_unit": 5.0, "band_gap_with_spin_orbit_eV": 1.82, "dimensions_of_bonding": 3, "is_polar": false, "nearest_neighbours_Å": {"Zn–Br": 2.64, "Pu–Br": 2.89, "K–Br": 3.29}, "neighbours": {"K": "6 Br at 3.29 Å [KBr₆ octahedron]", "Zn": "6 Br at 2.64 Å [ZnBr₆ octahedron, angles 88 to 95°]", "Pu": "6 Br at 2.89 Å [PuBr₆ octahedron, angles 78 to 95°]", "Br": "1 Zn at 2.64 Å, 1 Pu at 2.89 Å and 1 K at 3.29 Å"}, "lowest_mixture_of_other_formulas": [{"formula": "K2PuBr5", "space_group": "Pnma", "share_of_atoms": 0.444, "formation_energy_eV_per_atom": -2.038, "structure_is_by_analogy": true}, {"formula": "ZnBr2", "space_group": "I4_1/acd", "share_of_atoms": 0.333, "formation_energy_eV_per_atom": -1.044, "structure_is_from": "the Materials Project"}, {"formula": "PuBr3", "space_group": "C2/m", "share_of_atoms": 0.222, "formation_energy_eV_per_atom": -1.983, "structure_is_from": "the Materials Project"}], "energy_above_that_mixture_meV_per_atom": 57}, "structure": {"cell": {"a": 7.177, "c": 14.145}, "sites": [["K", "2b", 0, 0, 0], ["Zn", "2c", "1/3", "2/3", 0.25], ["Pu", "2d", "2/3", "1/3", 0.25], ["Br", "12i", 0.0267, 0.379, 0.1403]], "relaxed_in": "r²SCAN+U (U = 1 eV on Pu)", "before_relaxation": {"source": "a calculated one from the Alexandria database", "space_group": "P-31c", "cell": {"a": 7.248, "c": 14.396}, "sites": [["K", "2b", 0, 0, 0], ["Zn", "2c", "1/3", "2/3", 0.25], ["Pu", "2d", "2/3", "1/3", 0.25], ["Br", "12i", 0.0231, 0.3805, 0.1419]]}}, "notes_on_the_results": {"notes": ["Through its 6 Br, Zn shares edges with 3 Pu. Through its 6 Br, Pu shares edges with 3 Zn. That count leaves out K.", "The magnetic order is undecided, since the lowest states are too close to rank with confidence. The spins lie 7.2 Å or more apart and hardly couple, so they would be paramagnetic at all but the lowest temperatures.", "An order of the f orbitals shifts atoms by up to 0.02 Å, which is averaged out in the structure that is given.", "Occupations of the f shells' natural orbitals, out of 1 for each spin, with U = 1 eV on Pu: Pu, majority 1.00 × 2, 0.99 × 3, 0.08, 0.06 and minority 0.04 × 2, 0.03, 0.01 × 3, 0.00. These 5f orbitals are found without spin–orbit coupling, which would mix them, so the real states are combinations of them.", "The electrons with a U may settle in several states, and this is the lowest that a search found in this cell. The orbitals with a U have less symmetry than the starting structure, and the atoms were free to follow.", "The band gap is indirect, from Γ to M. Both edges of the gap belong to the majority spin. The least direct gap within one spin lies at M."]}, "run_times": {"relaxation_and_ground_state": ["The learned potential PET-OMat, first guess at the structure, which DFT may not use (18 atoms): 11 s on 4 vCPUs (AMD EPYC).", "r²SCAN+U single point, 10 runs (18 atoms, spin-polarised): from 36 s (8 k-points, light settings) to 8.9 min (32 k-points) on 4 vCPUs (Intel Xeon), summing to 29 min.", "r²SCAN+U single point, 11 runs (spin-polarised): from 17 s (36 atoms, 12 k-points, light settings) to 5.0 min (18 atoms, 32 k-points) on 16 vCPUs, summing to 14 min.", "r²SCAN+U search for the lowest filling of the orbitals, 3 runs (18 atoms, 4 k-points, spin-polarised, light settings): 41 s to 7.1 min each on 4 vCPUs, summing to 12 min.", "r²SCAN+U single point, with its SCF unconverged, 2 runs (18 atoms, 32 k-points, spin-polarised): 7.0 to 19 min each on 4 vCPUs.", "r²SCAN+U relaxation, 5 runs (18 atoms, spin-polarised): from 95 s (16 k-points, 3 steps) to 4.2 min (75 k-points, 2 steps) on 16 vCPUs (Intel Xeon), summing to 17 min.", "r²SCAN+U single point with band energies, 3 runs (18 atoms, spin-polarised): from 38 s (12 k-points, bands at 13 k-points) to 1.8 min (75 k-points, bands at 43 k-points) on 16 vCPUs (Intel Xeon), summing to 3.6 min.", "r²SCAN+U+SOC single point with band energies, 2 runs (18 atoms, 12 k-points): 16 min (bands at 13 k-points) and 50 min (with a search for the band edges over many further k-points) on 16 vCPUs (Intel Xeon).", "Together these used 31 vCPU-hours."]}}